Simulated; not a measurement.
{"formula": "HfZr2Ni3PdAs4", "space_group": "Pm", "property": "relaxed structure and formation energy", "method": {"name": "r²SCAN", "program": "dft", "known_error": "On compounds other than oxides and halides in our tests, it missed measured formation enthalpies by 0.06 eV per atom and volumes by 1.6% on average. Its competing phases and elements may have used any of our builds. Put on one zero, their energies agreed within 0.13 meV per atom in nine of ten, but about one magnetic run in fifty ended in another state."}, "notes": ["A learned potential took the relaxation's first steps, and DFT finished it. No distortion of lower symmetry was looked for, except any that an order of spins or orbitals brings, so the crystal may be unstable against one.", "The values with spin–orbit coupling rest on a further run, with no atom moved. All the others leave it out.", "The hull is built from a list of measured and predicted phases of these elements, in the same method. Most of those were relaxed by a learned potential and then loosely by DFT, which in a few left the potential's cell as it was.", "In our tests the cohesive energies of 22 transition metals missed by 0.4 eV per atom on average, and a compound carries its elements' errors in proportion.", "The states at the Fermi level are averaged over about 0.1 eV.", "A label such as Zr1 counts that element's sites, in the structure's order.", "The formation energy is relative to hcp Hf, ω-Zr (lower in r²SCAN than its usual form), ferromagnetic fcc Ni, fcc Pd (ferromagnetic in r²SCAN, unlike the real metal; the moments lower that metal by about 10 meV per Pd atom) and black As (not its usual form).", "Our list of phases has no other structure of this formula, so none was compared."], "values": {"formation_energy_eV_per_atom": -0.836, "energy_above_hull_meV_per_atom": 47, "cohesive_energy_eV_per_atom": 5.13, "band_gap_eV": 0.0, "states_at_fermi_level_per_eV_per_atom": 0.16, "unenhanced_sommerfeld_coefficient_mJ_per_K2_per_mol_of_atoms": 0.37, "density_g_per_cm3": 8.62, "volume_Å3_per_atom": 16.52, "magnetic_order": "none", "formation_energy_with_spin_orbit_eV_per_atom": -0.835, "band_gap_with_spin_orbit_eV": 0.0, "states_at_fermi_level_with_spin_orbit_per_eV_per_atom": 0.16, "dimensions_of_bonding": 3, "is_polar": true, "nearest_neighbours_Å": {"Ni–As": 2.32, "Pd–As": 2.55, "Zr–As": 2.66, "Hf–As": 2.73}, "neighbours": {"Hf": "5 As (2 at 2.73, 1 at 2.75 and 2 at 2.80 Å), 5 Ni (2 at 2.80, 1 at 2.99 and 2 at 3.10 Å), 1 Pd at 2.81 Å and 2 Zr at 3.35 Å [1 more As at 3.52 Å]", "Zr1": "5 As (1 at 2.78, 2 at 2.80 and 2 at 2.84 Å), 4 Ni (1 at 2.85, 2 at 2.95 and 1 at 3.07 Å), 2 Pd at 2.92 Å, 2 Zr at 3.34 and 3.46 Å and 2 Hf at 3.35 Å", "Zr2": "5 As (1 at 2.66, 2 at 2.67 and 2 at 2.81 Å), 4 Ni (1 at 2.86, 2 at 2.94 and 1 at 3.15 Å), 2 Pd at 3.01 Å and 2 Zr at 3.34 and 3.46 Å [1 more As at 3.68 Å]", "Ni1": "4 As (2 at 2.41, 1 at 2.48 and 1 at 2.55 Å), 2 Ni at 2.81 Å, 4 Zr (2 at 2.94 and 2 at 2.95 Å) and 1 Hf at 2.99 Å", "Ni2": "4 As (3 at 2.43 and 1 at 2.64 Å), 2 Pd at 2.72 Å, 2 Hf at 2.80 Å and 2 Zr at 2.85 and 3.15 Å [NiAs₄ tetrahedron, angles 100 to 116°]", "Ni3": "4 As (1 at 2.32, 2 at 2.33 and 1 at 2.43 Å), 2 Ni at 2.81 Å, 2 Zr at 2.86 and 3.07 Å and 2 Hf at 3.10 Å [NiAs₄ tetrahedron, angles 92 to 116°]", "Pd": "4 As (1 at 2.55, 1 at 2.56 and 2 at 2.57 Å), 2 Ni at 2.72 Å, 1 Hf at 2.81 Å and 4 Zr (2 at 2.92 and 2 at 3.01 Å) [PdAs₄ tetrahedron, angles 96 to 116°]", "As1": "3 Ni (2 at 2.43 and 1 at 2.55 Å), 1 Pd at 2.56 Å and 4 Zr (2 at 2.67 and 2 at 2.84 Å)", "As2": "3 Ni (2 at 2.33 and 1 at 2.48 Å), 1 Pd at 2.55 Å, 1 Hf at 2.75 Å and 4 Zr (2 at 2.80 and 2 at 2.81 Å)", "As3": "4 Ni (2 at 2.41 and 2 at 2.43 Å), 2 Hf at 2.73 Å and 1 Zr at 2.78 Å", "As4": "2 Ni at 2.32 and 2.64 Å, 2 Pd at 2.57 Å, 1 Zr at 2.66 Å and 2 Hf at 2.80 Å"}, "shortest_distances_of_other_pairs_Å": {"Hf–Hf": 3.83, "Pd–Pd": 3.83}, "lowest_mixture_of_other_formulas": [{"formula": "Zr2Ni3As3", "space_group": "Pnma", "share_of_atoms": 0.623, "formation_energy_eV_per_atom": -0.861, "structure_is_from": "OQMD"}, {"formula": "Hf3Pd4As4", "space_group": "Pm", "share_of_atoms": 0.143, "formation_energy_eV_per_atom": -0.847, "structure_is_from": "OQMD"}, {"formula": "Hf3Ni3As4", "space_group": "I-43d", "share_of_atoms": 0.13, "formation_energy_eV_per_atom": -0.851, "structure_is_from": "Alexandria"}, {"formula": "ZrAs", "space_group": "P6_3/mmc", "share_of_atoms": 0.052, "formation_energy_eV_per_atom": -1.332, "structure_is_from": "the Materials Project"}, {"formula": "HfPd3", "space_group": "P6_3/mmc", "share_of_atoms": 0.052, "formation_energy_eV_per_atom": -0.881, "structure_is_from": "the Materials Project"}], "energy_above_that_mixture_meV_per_atom": 47}, "structure": {"cell": {"a": 6.476, "b": 3.83, "c": 7.325, "beta": 90.62}, "sites": [["Hf", "1a", 0, 0, 0], ["Zr", "1b", 0.0536, 0.5, 0.3726], ["Zr", "1b", 0.5459, 0.5, 0.5132], ["Ni", "1a", 0.3693, 0, 0.2493], ["Ni", "1b", 0.1457, 0.5, 0.7545], ["Ni", "1b", 0.6595, 0.5, 0.1366], ["Pd", "1a", 0.8805, 0, 0.6296], ["As", "1a", 0.2729, 0, 0.5865], ["As", "1a", 0.7492, 0, 0.2998], ["As", "1b", 0.2935, 0.5, 0.0603], ["As", "1b", 0.7483, 0.5, 0.8306]], "relaxed_in": "r²SCAN", "before_relaxation": {"source": "a calculated one from the Open Quantum Materials Database", "space_group": "Pm", "cell": {"a": 6.494, "b": 3.849, "c": 7.406, "beta": 90.73}, "sites": [["Hf", "1a", 0, 0, 0], ["Zr", "1b", 0.0571, 0.5, 0.3717], ["Zr", "1b", 0.5491, 0.5, 0.5102], ["Ni", "1a", 0.3723, 0, 0.2472], ["Ni", "1b", 0.149, 0.5, 0.7552], ["Ni", "1b", 0.663, 0.5, 0.1347], ["Pd", "1a", 0.8829, 0, 0.6315], ["As", "1a", 0.2751, 0, 0.5852], ["As", "1a", 0.7528, 0, 0.3003], ["As", "1b", 0.2949, 0.5, 0.0588], ["As", "1b", 0.7455, 0.5, 0.8282]]}}, "notes_on_the_results": {"notes": ["Through its 5 As, Hf shares edges with 2 Hf, 2 Zr, 5 Ni and 1 Pd, and corners with 4 Zr, 5 Ni and 3 Pd. Through its 5 As, Zr1 shares edges with 2 Hf, 4 Zr, 4 Ni and 2 Pd, and corners with 4 Zr (Zr–As–Zr 134 to 135°) and 8 Ni. Through its 5 As, Zr2 shares edges with 4 Zr, 4 Ni and 2 Pd, and corners with 4 Hf, 4 Zr (Zr–As–Zr 134 to 135°), 6 Ni and 2 Pd. Through its 4 As, Ni1 shares edges with 1 Hf, 4 Zr and 2 Ni, and corners with 3 Hf, 2 Zr, 6 Ni (Ni–As–Ni 105 to 127°) and 2 Pd. Through its 4 As, Ni2 shares edges with 2 Hf, 2 Zr and 2 Pd, and corners with 6 Zr and 8 Ni (Ni–As–Ni 104 to 127°). Through its 4 As, Ni3 shares edges with 2 Hf, 2 Zr and 2 Ni, and corners with 2 Hf, 6 Zr, 4 Ni (Ni–As–Ni 111 to 126°) and 4 Pd. Through its 4 As, Pd shares edges with 1 Hf, 4 Zr and 2 Ni, and corners with 3 Hf, 2 Zr, 6 Ni and 2 Pd (Pd–As–Pd 96°).", "No lower state came from starting with parallel spins.", "It has no gap, as the valence and conduction bands overlap, by at least 0.32 eV.", "With spin–orbit coupling it has no gap, as the valence and conduction bands overlap by at least 0.30 eV. Without it there is none, as they overlap by at least 0.32 eV. The two overlaps come from different k-points, so a change in them needn't all be the coupling's."]}, "run_times": {"relaxation_and_ground_state": ["The learned potential PET-OMat, first guess at the structure, which DFT may not use (11 atoms): 8 s on 4 vCPUs (AMD EPYC).", "r²SCAN single point, 2 runs (11 atoms): 31 s (192 k-points, light settings) and 42 s (48 k-points, spin-polarised) on 4 vCPUs (Intel Xeon).", "r²SCAN single point, 3 runs (11 atoms): from 17 s (480 k-points) to 28 s (192 k-points, spin-polarised, light settings) on 16 vCPUs, summing to 65 s.", "r²SCAN relaxation (11 atoms, 210 k-points, 6 steps): 30 s on 16 vCPUs (Intel Xeon).", "r²SCAN single point with band energies, 3 runs (11 atoms, 240 k-points): from 14 s (bands at 46 k-points) to 1.8 min (bands at 1,109 k-points) on 16 vCPUs, summing to 3.0 min.", "r²SCAN single point with band energies (11 atoms, 240 k-points, bands at 9 k-points): 42 s on 4 vCPUs (Intel Xeon).", "r²SCAN single point with density of states (11 atoms, 96 k-points, 768-point k-mesh for the density of states): 31 s on 16 vCPUs (Intel Xeon).", "r²SCAN+SOC single point with density of states (11 atoms, 96 k-points, 768-point k-mesh for the density of states): 2.2 min on 16 vCPUs (Intel Xeon).", "r²SCAN+SOC single point with band energies (11 atoms, 96 k-points, bands at 15 k-points): 46 s on 16 vCPUs (Intel Xeon).", "Together these used 2.3 vCPU-hours."]}}